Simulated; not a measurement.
{"material": "amorphous Ta₂O₅", "defect": "Fe in place of Ta", "method": "These results are calculated by density functional theory, in the hybrid HSE06 unless a key names another functional. The film is modelled by 6 periodic cells, with no surface, which were chosen from 8 for a low energy and a wide gap. First the learned potential PET-MAD-S 1.6 quenched them from the melt at about 70 K/ps, with springs to keep hot anions from pairing. r²SCAN then aged each by keeping whichever of over 100 local disturbances lowered it, and r²SCAN+rVV10 relaxed it to zero stress. Plain r²SCAN then relaxed its atoms once more. Each site is a random Ta atom of a cell. The film only relaxes about the defect, and isn't melted or annealed with it, so an impurity that was there during growth may be bonded otherwise. Our plane-wave PAW DFT code relaxed each charge at fixed volume and spin, first in r²SCAN (500 eV) from distorted starts and from the neighbouring charges' structures, and then in HSE06 (450 eV) from the best of those, at Γ. Spin–orbit coupling and zero-point motion are left out. Charged cells have Kumagai and Oba's correction, and vertical levels that of Gake et al., both in our own code, with the film's dielectric constants from perturbation theory in r²SCAN, at Γ in one to three of its cells.", "known_error": "In our tests, mostly on vacancies, H and main-group guests in oxides and nitrides, a site's thermodynamic level in HSE06 moved by 0.05 eV in VASP at the same structures (root mean square), by 0.2 in a cell four times as large, and by 0.2 with 60% more starts, which moved a mean of six sites by 0.1. Most hardly moved, and a few by 1 eV or more. Those starts moved HSE06's vertical levels by 0.4 eV, and formation energies in both HSE06 and r²SCAN by 0.2, apart from two sites in Si₃N₄. Where we compared them, HSE06's gaps of such cells lay from about 1.5 eV under measured ones (SiO₂ and AlN) to about 1 over (Nb₂O₅), so whether a level near an edge is in a real film's gap isn't settled.", "check_against_measurements": "In HSE06, eleven vertical levels in amorphous oxides were 0.9 eV from measured absorption, photoemission and detrapping energies (root mean square), which misses our bar of 0.6, though an absorption also has the attraction that these leave out. The error in a change was 1.2 eV, against 2.1 for predicting none. HSE06's thermodynamic levels in two silicate glasses failed against redox potentials in melts: under 80% of pairs were in order, and changes were worse than predicting none. A melt compensates each charge and these cells don't, and the errors follow the defect's charge, by about 1 eV for each unit.", "definitions": "A level is the Fermi level at which two relaxed charges are equal in energy, whatever barrier lies between them. A vertical level keeps the atoms of its first charge, and has no attraction between electron and hole. Each method's edges are its own highest filled and lowest empty levels of the same cell with nothing added. They can be tail states, and they and the film's own traps can lie on the miscoordinated atoms that a fast quench leaves. U is the level at which a charge gains an electron less that at which it loses one. It is given only at sites where every carrier is on or beside the defect, and the spin on the Fe changes in both steps with no bond between anions made or broken, so its mean needn't be the difference of the mean levels. A carrier counts as spread if under about half of it lies in a sphere of 15 atoms' volume. So small a cell can't hold a shallow, hydrogen-like state. A state with no unpaired electron is spin-restricted. Each method has its own state of each charge, which is the lowest that it found, except that one with a spread carrier has to be 0.7 eV lower to count, and one with a carrier trapped elsewhere 0.5 eV. Charges that weren't tried can be lower, as the film itself can trap further carriers. A bond is any contact within 0.45 Å of the covalent radii's sum that no third atom bridges at over 80°. Formation energies have the Fermi level at the method's own valence edge, and exchange atoms with bcc Fe and bcc Ta. They leave out what the glass itself gained, where undoing the defect shows a gain. If the Fe held all the change, its formal valence would be the charge plus 5. An atom's spin or share is that in its Voronoi cell.", "charges_tried": ["0", "−1", "−2", "−3", "−4"], "site": "4 of 6", "place_angstrom": [4.24, 5.78, 9.75], "bonds_of_the_Ta_that_was_there_in_r2scan": "O at 1.81, O at 1.81, O at 1.85, O at 1.93 Å", "the_host_cells_atoms_by_number_of_bonds_in_r2scan": {"O": {"2": 60, "3": 15}, "Ta": {"4": 1, "5": 14, "6": 14, "7": 1}}, "structure_before_relaxing_made_from_the_r2scan_host": {"lattice_angstrom": [[11.385, -0.149, 0.019], [-0.15, 11.592, -0.033], [0.018, -0.032, 11.585]], "positions_angstrom": {"O1": [10.08, 2.67, 7.03], "O2": [6.6, 0.81, 3.03], "O3": [1.36, 6.99, 7.25], "O4": [3.78, 0.42, 7.86], "O5": [0.48, 7.33, 9.8], "O6": [8.26, 4.22, 11.68], "O7": [0.49, 2.14, 9.58], "O8": [6.89, 9.37, 9.47], "O9": [7.6, 3.61, 7.08], "O10": [2.51, 10.36, 0.51], "O11": [4.69, 9.65, 7.81], "O12": [7.02, 8.35, 1.96], "O13": [11.04, 9.82, 5.12], "O14": [7.84, -1.3, 3.63], "O15": [6.18, 9.3, 5.57], "O16": [6.3, 3.47, 1.63], "O17": [4.39, 12.11, 4.33], "O18": [3.3, 6.65, 11.03], "O19": [7.62, 5.57, 5.23], "O20": [2.9, 8.93, 9.8], "O21": [3.16, 3.26, 3.51], "O22": [10.96, 4.2, 2.57], "O23": [5.86, 11.61, 6.14], "O24": [5.0, 9.76, 3.15], "O25": [5.49, 5.91, 6.39], "O26": [0.71, 3.21, 4.6], "O27": [2.99, 5.38, 8.45], "O28": [10.39, 6.23, 0.28], "O29": [1.05, 8.03, 0.74], "O30": [7.23, 1.32, 10.94], "O31": [9.91, 0.61, 10.91], "O32": [1.83, 5.92, 3.08], "O33": [3.13, 7.97, 2.15], "O34": [2.7, 1.44, 5.53], "O35": [10.83, 11.57, 8.2], "O36": [8.93, 3.02, 9.53], "O37": [5.44, 6.15, 1.56], "O38": [9.92, 4.56, 5.12], "O39": [10.57, 9.06, 7.38], "O40": [4.81, 8.71, 12.05], "O41": [4.74, -0.13, -0.85], "O42": [8.76, 2.34, 4.22], "O43": [1.4, 4.73, 10.34], "O44": [5.26, 4.44, 10.68], "O45": [5.44, 7.28, 4.06], "O46": [7.19, 8.03, 7.38], "O47": [10.53, 6.99, 5.65], "O48": [8.61, 5.39, 2.57], "O49": [8.7, 2.24, 1.59], "O50": [7.46, 10.57, 0.38], "O51": [10.63, 3.26, 0.09], "O52": [1.69, 3.47, 1.33], "O53": [5.51, 6.9, 9.08], "O54": [4.97, 2.94, 6.67], "O55": [10.93, 4.89, 8.23], "O56": [8.29, 5.77, 8.56], "O57": [1.56, 8.15, 4.63], "O58": [6.59, 11.63, 8.61], "O59": [1.82, 9.71, 7.11], "O60": [1.99, 11.42, 9.68], "O61": [3.05, 2.33, 10.8], "O62": [9.18, 7.98, 10.01], "O63": [1.12, 0.97, 0.16], "O64": [9.67, 8.7, 1.1], "O65": [7.14, 6.5, 11.04], "O66": [0.72, 9.73, 2.76], "O67": [3.63, 1.03, 1.75], "O68": [6.24, 3.42, 4.28], "O69": [1.26, 0.86, 3.19], "O70": [10.63, 0.6, 5.22], "O71": [8.32, 10.63, 6.8], "O72": [10.82, 6.96, 3.08], "O73": [11.19, 9.85, 10.6], "O74": [8.25, 7.74, 4.51], "O75": [9.77, 11.05, 2.4], "Ta76": [10.14, 10.75, 6.67], "Ta77": [4.39, 1.2, 6.33], "Ta78": [9.17, 4.08, 8.09], "Ta79": [6.02, 10.81, 4.24], "Ta80": [3.07, 0.58, 0.01], "Ta81": [1.41, 4.15, 3.03], "Ta82": [7.3, 2.46, 2.95], "Ta83": [11.18, 10.98, 3.55], "Ta84": [1.27, 3.03, 11.06], "Ta85": [6.26, 4.25, 5.96], "Ta86": [8.92, 2.14, 11.29], "Ta87": [6.42, 4.98, 0.48], "Ta88": [9.8, 4.78, 1.17], "Ta89": [3.02, 1.44, 3.56], "Ta90": [6.43, 11.18, 10.41], "Ta91": [1.08, 5.91, 8.8], "Ta92": [5.16, 7.96, 2.25], "Ta93": [10.33, 2.7, 5.2], "Ta94": [8.29, 9.75, 1.81], "Ta95": [1.19, 7.81, 2.8], "Ta96": [0.49, 8.29, 6.22], "Ta97": [10.72, 8.1, 11.14], "Ta98": [2.96, 10.22, 8.42], "Ta99": [6.54, 9.98, 7.49], "Ta100": [7.51, 7.32, 9.38], "Ta101": [2.94, 8.55, 11.71], "Ta102": [0.22, 0.26, 10.04], "Ta103": [6.63, 7.31, 5.51], "Ta104": [9.4, 6.22, 4.26], "Fe105": [4.24, 5.78, 9.75]}}, "gap_in_hse06_ev": 5.05, "gap_in_r2scan_ev": 3.94, "levels": [{"charges": "0/−1", "above_valence_edge_in_hse06_ev": 1.38, "below_conduction_edge_in_hse06_ev": 3.67, "above_valence_edge_in_r2scan_ev": 1.2}, {"charges": "−1/−2", "above_valence_edge_in_hse06_ev": 1.62, "below_conduction_edge_in_hse06_ev": 3.43, "above_valence_edge_in_r2scan_ev": 1.45}, {"charges": "−2/−3", "above_valence_edge_in_hse06_ev": 4.14, "below_conduction_edge_in_hse06_ev": 0.91, "above_valence_edge_in_r2scan_ev": 3.61}, {"charges": "−3/−4", "above_valence_edge_in_hse06_ev": 5.13, "below_conduction_edge_in_hse06_ev": -0.08, "above_valence_edge_in_r2scan_ev": 4.26, "notes_on_hse06": ["Here it lies above the conduction edge, so charge −4 is at best metastable.", "Here a carrier lies mainly on the film's atoms beyond the defect's first neighbours at charge −4, in a trap that the film has anyway or that the defect made."]}], "vertical_levels": [{"from_charge": "0", "to_charge": "−1", "above_valence_edge_in_hse06_ev": 2.93, "below_conduction_edge_in_hse06_ev": 2.12}, {"from_charge": "−1", "to_charge": "0", "above_valence_edge_in_hse06_ev": 0.21, "below_conduction_edge_in_hse06_ev": 4.84}, {"from_charge": "−1", "to_charge": "−2", "above_valence_edge_in_hse06_ev": 3.25, "below_conduction_edge_in_hse06_ev": 1.8}, {"from_charge": "−2", "to_charge": "−1", "above_valence_edge_in_hse06_ev": 0.42, "below_conduction_edge_in_hse06_ev": 4.63}, {"from_charge": "−2", "to_charge": "−3", "above_valence_edge_in_hse06_ev": 5.25, "below_conduction_edge_in_hse06_ev": -0.2, "notes_on_hse06": ["Here it lies within the conduction band."]}, {"from_charge": "−3", "to_charge": "−2", "above_valence_edge_in_hse06_ev": 2.96, "below_conduction_edge_in_hse06_ev": 2.09}], "u_by_charge_in_hse06_ev": {"−1": 0.24, "−2": 2.52}, "states_in_hse06": [{"charge": "0", "unpaired_electrons": 3, "carriers": "on or beside the defect", "lowest_of_the_charges_tried_at_fermi_levels": "below 1.38 eV", "formation_energy_in_r2scan_ev": 6.96, "bonds_of_the_added_Fe": "O at 1.63, O at 1.66, O at 1.68, O at 1.83 Å", "atoms_with_most_spin": [{"atom": "Fe105", "spin": 2.51}, {"atom": "O18", "spin": 0.15, "from_the_added_atom_angstrom": 1.7, "bonds": "Fe at 1.66, Ta at 2.12 Å"}, {"atom": "O27", "spin": 0.1, "from_the_added_atom_angstrom": 1.7, "bonds": "Fe at 1.68, Ta at 2.02 Å"}], "other_minima": [{"uncorrected_energy_over_this_in_hse06_ev": 0.59, "unpaired_electrons": 1}], "unpaired_electrons_tried_in_either_method": [1, 3], "starts": {"HSE06": 6, "r²SCAN": 11}, "largest_force_ev_per_angstrom": 0.045, "relaxed_positions_of_atoms_that_moved_over_0.15_angstrom": {"O27": [3.08, 5.6, 8.6], "O44": [5.26, 4.64, 10.65]}}, {"charge": "−1", "unpaired_electrons": 4, "carriers": "on or beside the defect", "lowest_of_the_charges_tried_at_fermi_levels": "above 1.38 eV and below 1.62 eV", "formation_energy_in_r2scan_ev": 8.16, "correction_included_in_hse06_ev": 0.19, "bonds_of_the_added_Fe": "O at 1.72, O at 1.73, O at 1.76, O at 1.85 Å", "atoms_with_most_spin": [{"atom": "Fe105", "spin": 3.36}, {"atom": "O53", "spin": 0.18, "from_the_added_atom_angstrom": 1.8, "bonds": "Fe at 1.76, Ta at 1.91 Å"}, {"atom": "O18", "spin": 0.17, "from_the_added_atom_angstrom": 1.7, "bonds": "Fe at 1.73, Ta at 1.99 Å"}], "unpaired_electrons_tried_in_either_method": [0, 2, 4], "starts": {"HSE06": 1, "r²SCAN": 13}, "largest_force_ev_per_angstrom": 0.052, "relaxed_positions_of_atoms_that_moved_over_0.15_angstrom": {"O3": [1.26, 6.88, 7.19], "O18": [3.18, 6.55, 11.08], "O27": [3.12, 5.84, 8.57], "O43": [1.48, 4.62, 10.21], "O44": [5.2, 4.65, 10.8], "O53": [5.63, 6.72, 9.09], "Ta91": [1.17, 6.0, 8.89], "Fe105": [4.25, 5.93, 9.86]}}, {"charge": "−2", "unpaired_electrons": 5, "carriers": "on or beside the defect", "lowest_of_the_charges_tried_at_fermi_levels": "above 1.62 eV and below 4.14 eV", "formation_energy_in_r2scan_ev": 9.61, "correction_included_in_hse06_ev": 0.48, "bonds_of_the_added_Fe": "O at 1.84, O at 1.84, O at 1.85, O at 1.92 Å", "atoms_with_most_spin": [{"atom": "Fe105", "spin": 4.19}, {"atom": "O18", "spin": 0.19, "from_the_added_atom_angstrom": 1.9, "bonds": "Fe at 1.85, Ta at 1.88 Å"}, {"atom": "O27", "spin": 0.19, "from_the_added_atom_angstrom": 1.8, "bonds": "Fe at 1.84, Ta at 1.88 Å"}, {"atom": "O53", "spin": 0.17, "from_the_added_atom_angstrom": 1.8, "bonds": "Fe at 1.84, Ta at 1.86 Å"}], "unpaired_electrons_tried_in_either_method": [1, 3, 5], "starts": {"HSE06": 1, "r²SCAN": 13}, "largest_force_ev_per_angstrom": 0.037, "relaxed_positions_of_atoms_that_moved_over_0.15_angstrom": {"O43": [1.28, 4.7, 10.47], "O49": [8.6, 2.08, 1.58], "O53": [5.63, 6.78, 9.08], "Ta91": [1.18, 5.88, 8.91], "Ta101": [2.93, 8.35, 11.65]}}, {"charge": "−3", "unpaired_electrons": 4, "carriers": "on or beside the defect", "lowest_of_the_charges_tried_at_fermi_levels": "above 4.14 eV", "formation_energy_in_r2scan_ev": 13.21, "correction_included_in_hse06_ev": 0.94, "bonds_of_the_added_Fe": "O at 1.89, O at 1.91, O at 1.98, O at 2.12 Å", "atoms_with_most_spin": [{"atom": "Fe105", "spin": 3.65}], "other_minima": [{"uncorrected_energy_over_this_in_hse06_ev": 0.15, "unpaired_electrons": 4}], "unpaired_electrons_tried_in_either_method": [0, 2, 4], "starts": {"HSE06": 2, "r²SCAN": 13}, "largest_force_ev_per_angstrom": 0.035, "relaxed_positions_of_atoms_that_moved_over_0.15_angstrom": {"O1": [10.19, 2.79, 7.03], "O2": [6.41, 0.88, 3.14], "O3": [1.35, 7.06, 7.42], "O5": [0.47, 7.51, 9.84], "O9": [7.78, 3.73, 7.11], "O10": [2.54, 10.2, 0.36], "O14": [7.75, -1.23, 3.51], "O17": [4.21, 11.93, 4.39], "O18": [2.83, 6.64, 10.54], "O22": [11.05, 4.31, 2.53], "O27": [2.82, 5.07, 8.39], "O34": [2.8, 1.66, 5.55], "O40": [4.72, 8.39, 11.88], "O43": [1.22, 4.67, 10.59], "O49": [8.56, 1.97, 1.58], "O51": [10.59, 3.16, 0.24], "O52": [1.68, 3.29, 1.44], "O53": [5.69, 6.74, 9.05], "O54": [5.13, 2.93, 6.73], "O55": [11.1, 4.94, 8.46], "O67": [3.56, 0.89, 1.79], "O68": [6.37, 3.44, 4.39], "Ta78": [9.38, 4.2, 8.2], "Ta80": [3.02, 0.41, 0.04], "Ta85": [6.39, 4.27, 6.04], "Ta91": [1.36, 5.93, 9.09], "Ta101": [2.87, 8.26, 11.52], "Fe105": [4.29, 5.52, 9.49]}}, {"charge": "−4", "unpaired_electrons": 3, "carriers": "some trapped elsewhere in the film", "formation_energy_in_r2scan_ev": 17.47, "correction_included_in_hse06_ev": 1.4, "bonds_of_the_added_Fe": "O at 1.89, O at 1.91, O at 1.97, O at 2.11 Å", "atoms_with_most_spin": [{"atom": "Fe105", "spin": 3.65}, {"atom": "Ta90", "spin": -0.5, "from_the_added_atom_angstrom": 6.1, "bonds": "O at 1.87, O at 1.91, O at 1.96, O at 2.00, O at 2.13 Å"}], "other_minima": [{"uncorrected_energy_over_this_in_hse06_ev": 0.0, "unpaired_electrons": 5}, {"uncorrected_energy_over_this_in_hse06_ev": 0.16, "unpaired_electrons": 3}], "unpaired_electrons_tried_in_either_method": [1, 3, 5], "starts": {"HSE06": 5, "r²SCAN": 16}, "largest_force_ev_per_angstrom": 0.017, "relaxed_positions_of_atoms_that_moved_over_0.15_angstrom": {"O1": [10.21, 2.78, 7.04], "O2": [6.47, 0.9, 3.15], "O3": [1.36, 7.08, 7.43], "O5": [0.47, 7.5, 9.85], "O8": [6.79, 9.28, 9.4], "O9": [7.78, 3.72, 7.11], "O10": [2.5, 10.2, 0.35], "O11": [4.67, 9.76, 7.7], "O17": [4.25, 11.97, 4.37], "O18": [2.84, 6.65, 10.53], "O20": [2.94, 9.02, 9.68], "O27": [2.81, 5.07, 8.36], "O34": [2.79, 1.64, 5.53], "O40": [4.71, 8.41, 11.88], "O43": [1.24, 4.68, 10.58], "O52": [1.67, 3.29, 1.43], "O53": [5.69, 6.64, 8.99], "O54": [5.12, 2.96, 6.72], "O55": [11.1, 4.94, 8.45], "O56": [8.43, 5.81, 8.59], "O58": [6.86, 11.59, 8.56], "O67": [3.55, 0.89, 1.77], "O68": [6.38, 3.49, 4.39], "Ta78": [9.38, 4.2, 8.21], "Ta80": [2.99, 0.41, 0.01], "Ta85": [6.4, 4.29, 6.05], "Ta91": [1.35, 5.93, 9.08], "Ta100": [7.35, 7.25, 9.36], "Ta101": [2.86, 8.28, 11.51], "Fe105": [4.26, 5.48, 9.5]}}]}